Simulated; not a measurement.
{"formula": "Ac3O4I", "space_group": "P4/mmm", "property": "lattice thermal conductivity", "of": {"temperature_K": 600}, "method": {"name": "the phonons' Boltzmann equation with three-phonon, four-phonon and isotope scattering, and wave-like tunnelling between branches, on forces from r²SCAN", "program": "The DFT code, phono3py 4.13 and FourPhonon 1.3, with our own scripts for the force constants", "known_error": "In our test of r²SCAN near 300 K on 7 crystals with such strongly damped phonons, it was typically a factor of 1.4 from the measured value, and mostly too low."}, "notes": ["The crystal is taken as perfectly ordered, and any mixing of its elements on one kind of site, as in a solid solution, would usually lower the conductivity, and greatly if their masses differ widely.", "The conductivity is a mean over directions, for the perfect lattice as it is at 0 K, whether or not that survives to this temperature.", "The force constants were fitted to the forces in 90 randomly displaced supercells, with Born charges found by perturbation theory with r²SCAN.", "The strongest bonds set the cubic forces' share, which says little of a loosely held atom.", "The carriers' medians are weighted by the heat that each mode carries, and that of the free path needn't be the product of the other two. These medians follow whichever modes still carry the heat, so more scattering can raise them.", "The carriers' speed along a direction is only its part that way, and the figures that name no direction are of the mean.", "Branches are counted from the lowest at each wavevector.", "The phonons' mesh has 1,125 wavevectors, and a listed mode's share of the heat is that of all its equivalent wavevectors together. The modes nearest Γ also stand for the longer waves that the mesh misses, so their shares, and those of the lowest frequencies, depend on the mesh. The four-phonon rates are sampled at random, so the lifetime and share of a mode that is scattered mostly that way can be far off.", "Tunnelling between branches is in the conductivity, and is left out of the shares of the heat and of the medians.", "An element's sites are numbered in the order in which the structure lists them.", "Ac is taken as one isotope, and the defects that radioactive decay leaves in a real crystal, which lower its conductivity, are left out.", "Wavevectors q are in the reciprocal axes of the conventional cell.", "The vibrations are calculated without spin–orbit coupling, which can shift them with such heavy atoms.", "The remaining notes are on the crystal's structure and ground state.", "The gap in r²SCAN is typically 20 to 30% too narrow, by our tests."], "caution": "Some of these results are doubtful; see the notes after them.", "values": {"conductivity_W_per_m_K": 1.9, "conductivity_by_axis_W_per_m_K": {"a": 2.6, "b": 2.6, "c": 0.44}, "isotopically_pure_conductivity_W_per_m_K": 1.9, "conductivity_in_100_nm_grains_W_per_m_K": 1.6, "conductivity_by_axis_within_one_100_nm_grain_W_per_m_K": {"a": 2.2, "b": 2.2, "c": 0.36}, "frequency_below_which_heat_is_carried_in_100_nm_grains_cm-1": {"50%": 69, "90%": 335}, "percent_of_heat_by_the_lowest_three_branches_in_100_nm_grains": 39, "lattice_thermal_diffusivity_mm2_per_s": 1.1, "isochoric_heat_capacity_MJ_per_m3_K": 1.72, "heat_carriers": {"median_free_path_nm": 5.2, "median_speed_km_per_s": 1.8, "median_lifetime_ps": 3.2, "percent_of_heat_capacity_that_carries_half_the_heat": 5.7}, "heat_carriers_along_the_best_direction": {"median_speed_km_per_s": 1.6, "median_lifetime_ps": 3.0, "percent_of_heat_capacity_that_carries_half_the_heat": 3.7}, "heat_carriers_along_the_worst_direction": {"median_speed_km_per_s": 1.6, "median_lifetime_ps": 14, "percent_of_heat_capacity_that_carries_half_the_heat": 0.11}, "frequency_below_which_heat_is_carried_cm-1": {"50%": 59, "90%": 315}, "percent_of_heat_by_frequency_cm-1": {"0 to 50": 42, "50 to 100": 32, "100 to 150": 8, "150 to 200": 0, "200 to 250": 1, "250 to 300": 6, "300 to 350": 4, "350 to 400": 3, "over 400": 4}, "percent_of_heat_by_branch": {"1": 10, "2": 22, "3": 14, "4": 8, "5": 5, "6": 5, "7 to 24": 35}, "modes_that_carry_the_most_heat": [{"branch": 2, "at": "q = (1/15, 0, 0)", "equivalent_wavevectors": 4, "frequency_cm-1": 13, "speed_km_per_s": 2.5, "lifetime_ps": 87, "percent_of_heat": 4.1}, {"branch": 3, "at": "q = (1/15, 0, 0)", "equivalent_wavevectors": 4, "frequency_cm-1": 21, "speed_km_per_s": 3.9, "lifetime_ps": 34, "percent_of_heat": 4.0}, {"branch": 2, "at": "q = (1/15, 1/15, 0)", "equivalent_wavevectors": 4, "frequency_cm-1": 17, "speed_km_per_s": 2.3, "lifetime_ps": 82, "percent_of_heat": 3.1}, {"branch": 2, "at": "q = (1/15, 0, 1/5)", "equivalent_wavevectors": 8, "frequency_cm-1": 16, "speed_km_per_s": 1.9, "lifetime_ps": 43, "percent_of_heat": 2.4}, {"branch": 2, "at": "q = (2/15, 1/15, 0)", "equivalent_wavevectors": 8, "frequency_cm-1": 27, "speed_km_per_s": 2.1, "lifetime_ps": 23, "percent_of_heat": 1.2}, {"branch": 4, "at": "q = (2/15, 1/15, 2/5)", "equivalent_wavevectors": 16, "frequency_cm-1": 44, "speed_km_per_s": 2.6, "lifetime_ps": 7.0, "percent_of_heat": 1.1}, {"branch": 3, "at": "q = (1/15, 1/15, 0)", "equivalent_wavevectors": 4, "frequency_cm-1": 29, "speed_km_per_s": 3.5, "lifetime_ps": 12, "percent_of_heat": 1.0}, {"branch": 3, "at": "q = (1/15, 1/15, 1/5)", "equivalent_wavevectors": 8, "frequency_cm-1": 31, "speed_km_per_s": 3.2, "lifetime_ps": 6.5, "percent_of_heat": 0.9}], "heat_capacity_weighted_anharmonic_linewidth_percent_of_frequency": 5.0, "cubic_forces_at_classical_thermal_displacements_percent_of_harmonic": 21, "four_phonon_percent_of_heat_carrying_phonons_scattering": 22, "tunnelling_percent_of_conductivity": 10}, "structure": {"cell": {"a": 4.274, "c": 10.173}, "sites": [["Ac", "1a", 0, 0, 0], ["Ac", "2h", 0.5, 0.5, 0.2568], ["O", "4i", 0, 0.5, 0.1515], ["I", "1b", 0, 0, 0.5]], "relaxed_in": "r²SCAN", "starting_structure": "a calculated one from the Alexandria database"}, "ground_state": {"method": "r²SCAN", "program": "dft", "energy_above_hull_meV_per_atom": 0, "magnetic_order": "none"}, "notes_on_the_results": {"notes": ["The conductivity would be 43% higher without four-phonon scattering, and 4% lower in the relaxation-time approximation.", "Our own correction for the longest sound waves, which phono3py's mesh samples poorly, gives 6% of the conductivity.", "The grains' walls are taken to scatter every phonon. The conductivity in grains includes 0.18 W/(m K) of tunnelling, which was calculated again with the walls' scattering added to the modes' widths. The values by axis within one grain include tunnelling.", "Tunnelling isn't calculated again for the mean values without four-phonon scattering and with one isotope of each element, but is held at 0.18 W/(m K).", "By the fitted force constants, the lowest optical mode at Γ is 40 cm⁻¹, moving the atoms mostly perpendicular to c, with 85% of its kinetic energy on I and 14% on Ac; and the lowest mode of the waves that double the cell, at Z, is 15 cm⁻¹, moving the atoms mostly perpendicular to c, with 92% of its kinetic energy on Ac (61% on Ac2 and 31% on Ac1). Under 40 cm⁻¹ the fit can be off by tens of cm⁻¹, and can hide a weak instability. A mode can be low because its atoms are heavy, so these shares needn't show which atom is held most loosely.", "At 600 K its phonons are strongly damped. Heat then also shifts their frequencies, which is left out, and can change the value by a third or more.", "A separate calculation of its harmonic spectrum, by frozen waves, found no imaginary mode at its own wavevectors."]}, "run_times": {"this_property": ["Drawing of randomly displaced supercells: 1 s on 4 vCPUs (AMD EPYC).", "r²SCAN single point, 72 runs: from 22 s (24 atoms, 2×2×2 k-mesh) to 2.5 min (40 atoms, 6 k-points) on 4 vCPUs, summing to 82 min.", "r²SCAN single point, 22 runs (40 atoms): from 15 s to 48 s (both of those: 2×2×2 k-mesh) on 16 vCPUs, summing to 12 min.", "r²SCAN DFPT permittivity and Born charges with their ground state (8 atoms, 64 k-points, 64-point k-mesh for the field's response in a reduced basis, 448-point k-mesh for the sum of the electric susceptibility): 5.7 min on 4 vCPUs (Intel Xeon).", "phono3py and FourPhonon, phonon Boltzmann transport with three-phonon scattering and randomly sampled four-phonon processes, after a fit of force constants to given forces (8 atoms, 1,125 three-phonon q-points): 1.9 min on 16 vCPUs (Intel Xeon).", "Together these used 9.4 vCPU-hours."]}}